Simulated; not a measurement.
{"formula": "Zr2Cu2Ga", "space_group": "Immm", "property": "relaxed structure and formation energy", "method": {"name": "r²SCAN", "program": "dft", "known_error": "On alloys and other crystals with few anions or none in our tests, it missed measured formation enthalpies by 0.05 eV per atom and volumes by 1.5% on average. Its competing phases and elements may have used any of our builds. Put on one zero, their energies agreed within 0.13 meV per atom in nine of ten, but about one magnetic run in fifty ended in another state."}, "notes": ["A learned potential took the relaxation's first steps, and DFT finished it. No distortion of lower symmetry was looked for, except any that an order of spins or orbitals brings, so the crystal may be unstable against one.", "The hull is built from a list of measured and predicted phases of these elements, in the same method. Most of those were relaxed by a learned potential and then loosely by DFT, which in a few left the potential's cell as it was.", "In our tests the cohesive energies of 22 transition metals missed by 0.4 eV per atom on average, and a compound carries its elements' errors in proportion.", "The states at the Fermi level are averaged over about 0.1 eV.", "The formation energy is relative to ω-Zr (lower in r²SCAN than its usual form), fcc Cu and α-Ga.", "Our list of phases has no other structure of this formula, so none was compared.", "r²SCAN can give a metal moments that are too large, or that the real one lacks, and can choose the wrong order."], "caution": "Some of these results are doubtful; see the notes after them.", "values": {"formation_energy_eV_per_atom": -0.314, "energy_above_hull_meV_per_atom": 85, "cohesive_energy_eV_per_atom": 4.72, "band_gap_eV": 0.0, "states_at_fermi_level_per_eV_per_atom": 0.75, "unenhanced_sommerfeld_coefficient_mJ_per_K2_per_mol_of_atoms": 1.77, "density_g_per_cm3": 7.49, "volume_Å3_per_atom": 16.81, "magnetic_order": "ferromagnetic", "kind_of_order_is_decided_in_this_method": false, "net_moment_μB_per_formula_unit": 1.13, "dimensions_of_bonding": 3, "is_polar": false, "nearest_neighbours_Å": {"Cu–Cu": 2.41, "Cu–Ga": 2.45, "Zr–Cu": 2.79}, "neighbours": {"Zr": "6 Cu (2 at 2.79 and 4 at 2.83 Å), 4 Ga (2 at 3.09 and 2 at 3.11 Å) and 5 Zr (1 at 3.22 and 4 at 3.40 Å)", "Cu": "2 Cu at 2.41 and 2.87 Å, 2 Ga at 2.45 Å and 6 Zr (2 at 2.79 and 4 at 2.83 Å)", "Ga": "4 Cu at 2.45 Å and 8 Zr (4 at 3.09 and 4 at 3.11 Å) [icosahedron]"}, "shortest_distances_of_other_pairs_Å": {"Ga–Ga": 3.97}, "lowest_mixture_of_other_formulas": [{"formula": "Zr3Cu8", "space_group": "Pnma", "share_of_atoms": 0.55, "formation_energy_eV_per_atom": -0.181, "structure_is_from": "the Materials Project"}, {"formula": "Zr3Ga2", "space_group": "P4/mbm", "share_of_atoms": 0.25, "formation_energy_eV_per_atom": -0.619, "structure_is_from": "the Materials Project"}, {"formula": "ZrGa", "space_group": "I4_1/amd", "share_of_atoms": 0.2, "formation_energy_eV_per_atom": -0.724, "structure_is_from": "the Materials Project"}], "energy_above_that_mixture_meV_per_atom": 85}, "structure": {"cell": {"a": 3.969, "b": 5.283, "c": 8.018}, "sites": [["Zr", "4i", 0, 0, 0.2989], ["Cu", "4g", 0, 0.2717, 0], ["Ga", "2b", 0, 0.5, 0.5]], "relaxed_in": "r²SCAN", "before_relaxation": {"source": "a calculated one from the Alexandria database", "space_group": "Immm", "cell": {"a": 3.988, "b": 5.32, "c": 8.08}, "sites": [["Zr", "4i", 0, 0, 0.2968], ["Cu", "4g", 0, 0.273, 0], ["Ga", "2b", 0, 0.5, 0.5]]}}, "notes_on_the_results": {"notes": ["The magnetic order is undecided, since the lowest states are too close to rank with confidence."]}, "run_times": {"relaxation_and_ground_state": ["The learned potential PET-MAD, first guess at the structure, which DFT may not use (5 atoms): 10 s on 4 vCPUs (Intel Xeon).", "r²SCAN single point, 7 runs: from 14 s (5 atoms, 576 k-points, light settings) to 70 s (10 atoms, 288 k-points, spin-polarised, light settings) on 4 vCPUs (Intel Xeon), summing to 4.6 min.", "r²SCAN single point, 11 runs (spin-polarised): from 8 s (10 atoms, 288 k-points, light settings) to 77 s (20 atoms, 480 k-points) on 16 vCPUs, summing to 5.2 min.", "r²SCAN relaxation, 5 runs (spin-polarised): from 18 s (5 atoms, 576 k-points, 5 steps) to 2.5 min (10 atoms, 960 k-points, 5 steps) on 16 vCPUs, summing to 6.8 min.", "r²SCAN single point with band energies (5 atoms, 1,920 k-points, bands at 408 k-points, spin-polarised): 23 s on 16 vCPUs (Intel Xeon).", "Together these used 3.6 vCPU-hours."]}}